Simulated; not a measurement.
{"material": "A free film of polar orthorhombic (Pca2₁) HfO2 with (011) faces, 8 layers of cations thick, at its crystal's own lattice, with 3 × (H2O taken up) on each face of the cell", "series": ["A free film of polar orthorhombic (Pca2₁) HfO2 with (011) faces, 8 layers of cations thick, at its crystal's own lattice, with both faces ended alike. What changes is the ending.", "A free film of polar orthorhombic (Pca2₁) HfO2 with (011) faces, 8 layers of cations thick, at its crystal's own lattice, with 3 × (H2O taken up) on each face of the cell. What changes is what cancels the polarisation's bound charge.", "A free film of HfO2 with faces that come from the fluorite cube's {110}, 8 layers of cations thick, at its crystal's own lattice, with 3 × (H2O taken up) on each face of the cell. What changes is the phase and its face.", "A free film of polar orthorhombic (Pca2₁) HfO2 with (011) faces, 8 layers of cations thick, at its crystal's own lattice, with n × (H2O taken up) on each face of the cell. What changes is the number n.", "A free film of a compound in the phase polar orthorhombic (Pca2₁) with (011) faces, 8 layers of cations thick, at its crystal's own lattice, with 3 × (H2O taken up) on each face of the cell. What changes is the compound."], "method": "Plane-wave PAW DFT in VASP 6.6.1, with static nuclei and a 600 eV cutoff, on a neutral periodic film of Hf16O38H12 with 14 Å of vacuum and a dipole correction. It was cut from the crystal's r²SCAN+rVV10 structure (indexed on a cell of 5.225, 5.015 and 5.038 Å at 90.0°, 90.0° and 90.0°), with a face of 5.225 × 7.108 Å at 90.0°. Energies are on a 2×1 k-mesh that is shifted off Γ. Levels are on a 2×2 one with Γ, which can miss a band's edge, and so are HSE06's energies, as differences from r²SCAN+rVV10's. One-shot HSE06 is HSE06's energy and levels on r²SCAN+rVV10's orbitals, without self-consistency. There is no vibrational energy, substrate or electrode. The learned potential PET-MAD, with an electrostatic term of ours, relaxed 1920 arrangements of a face on 2 cuts of the crystal, with the inside held, and then 64 whole films. With its steps, r²SCAN+rVV10 relaxed 3 structures, and this is the lowest that keeps the phase. The others ended +0.06 and +0.19 eV from it. No larger cell was searched, and no other phase unless the film fell into it. Every atom was free, with no symmetry. The other functionals' values are single points on that structure and on its crystal's. By our own marks, a film keeps its phase if at most a twentieth of its middle layers' bonds break, as few are new, and as vectors they lie within 0.35 Å of the crystal's on average. A bond that moves by over 1.2 Å counts as broken.", "known_errors": ["r²SCAN+rVV10's adsorption energies of water, with no vibrations, against 10 heats measured on oxides' powders: 39% off on average (our mark is 25%), and 10 are too large in size; the changes between them are 59% off (mark 50%), and 26 of 33 go the right way. This missed our marks.", "r²SCAN+rVV10's adsorption energies of water and ammonia, with no vibrations, against 6 from thermal desorption off single faces of TiO2 and MgO: 24% off on average (our mark is 25%), and 5 are too large in size; the changes between them are 40% off (mark 50%), and 6 of 6 go the right way. This met our marks.", "r²SCAN+rVV10's surface energies with water, against 7 measured on powders: 62% off on average (our mark is 25%), and 0 are too large in size; the changes between them are 92% off (mark 50%), and 13 of 17 go the right way. This missed our marks.", "The crystals' ionisation energies in HSE06, one-shot or self-consistent, against 9 from photoemission on oxides and GaN: 7% off on average (our mark is 10%), and 3 are too large in size; the changes between them are 71% off (mark 50%), and 24 of 27 go the right way. This missed our marks.", "A search with twice the effort, from another seed, found a lower form, by over 0.02 J/m², in 3 of 34 films with an ending or moved ions that keep their phase. The largest gain was 0.09 J/m², or 8% of their mean surface energy.", "The records give the forms so found, but a film with no such start may have missed as much.", "With hydrogen on the faces, the levels depend on which of several nearly tied arrangements is lowest. In 33 of our first 94 watered films with several forms, those within 0.1 eV of each other differed by over 0.5 eV in the vacuum's step, and by up to 1.9 eV, or 30% of an ionisation energy.", "In PBEsol, Quantum ESPRESSO's energies for each area differ from VASP's by 1.1% on average, in 82 of our bare films.", "On average over the 348 of our bare HfO2 films that had both, one-shot HSE06 differs from self-consistent HSE06 by 0.3% in the energy for each area, +0.05 eV (+0.6%) in the ionisation energy and +0.13 eV (+2.5%) in the gap.", "Another code, our DFT code, with its own PAW files, puts the polar, antipolar and tetragonal crystals' r²SCAN+rVV10 energies over the monoclinic's within 2.1 meV per cation of VASP's, and within 3.5%."], "doubts": ["Some of these results are doubtful; see the notes after them."], "thickness_at_the_crystal's_density_nm": 1.42, "r²SCAN+rVV10_phase": "Of the 81 bonds that its middle has as cut, it has broken 0, and it has made 1 new. As vectors they lie 0.15 Å from the crystal's. The coordination there is 6.5. So it keeps its phase.", "energies": {"about": "The film's energy over that of its crystal and the gases, for the area of its two faces, so it's their mean. The cell takes up 6 H2O, as free molecules at 0 K.", "excess_energy_J_per_m2": {"r²SCAN+rVV10": 0.08, "r²SCAN": 0.008, "PBEsol": -0.059, "LDA": -0.342, "one-shot HSE06": 0.089}, "the_compound's_usual_phase": "monoclinic (P2₁/c)", "the_film's_energy_over_that_phase's_crystal_and_the_gases_meV_per_cation": {"r²SCAN+rVV10": 67.9, "r²SCAN": 64.0, "PBEsol": 43.0, "LDA": -50.5, "one-shot HSE06": 97.6}, "its_own_crystal's_part_of_that_meV_per_cation": {"r²SCAN+rVV10": 44.8, "r²SCAN": 61.7, "PBEsol": 60.0, "LDA": 48.6, "one-shot HSE06": 71.9}, "coverage": "8.08 × (H2O taken up) per nm²", "energy_of_the_change_from_the_bare_film_eV": {"for": "each (H2O taken up)", "r²SCAN+rVV10": -1.604, "r²SCAN": -1.453, "PBEsol": -1.4, "LDA": -1.794, "one-shot HSE06": -1.269, "methods_agree_on_the_sign": "yes"}}, "r²SCAN+rVV10_stress": {"about": "The film's stress beyond its crystal's, as the mean of its two faces. It's positive where a face would shrink, and x is along the cell's first axis.", "excess_stress_N_per_m": {"xx": -1.61, "yy": -1.96, "xy": -0.11}}, "r²SCAN+rVV10_polarisation": {"the_crystal's_bound_charge_by_formal_charges": "0.91 e on each face of the cell (39 μC/cm²), positive on the bottom", "cations'_mean_shift_against_the_anions_along_x_y_and_the_normal_A": {"in_the_crystal": [0.0, 0.204, -0.203], "in_the_film's_middle": [0.002, 0.201, -0.067]}, "about_that_shift": "The film's is the crystal's, plus the mean change in each middle cation's offset from the centre of the 8 anions that are its nearest in the unstrained crystal.", "that_shift_in_the_middle_along_the_crystal's_as_percent_of_it": 66}, "levels_eV": {"the_top's_vacuum_over_the_bottom's": {"r²SCAN+rVV10": 2.5, "r²SCAN": 2.51, "PBEsol": 2.26, "LDA": 2.26}, "about_the_edges": "Against the vacuum beside each face. The film's own edges are its last filled and first empty levels, wherever in the film they lie. The crystal's edges are those of the bulk, placed by the mean potential at the middle layers' cations, so they leave out surface states and confinement.", "the_film's_own_edges": {"r²SCAN+rVV10": {"top": {"ionisation_energy": 6.97, "electron_affinity": 3.87}, "bottom": {"ionisation_energy": 4.46, "electron_affinity": 1.36}, "gap": 3.1}, "one-shot HSE06": {"top": {"ionisation_energy": 7.74, "electron_affinity": 3.36}, "bottom": {"ionisation_energy": 5.24, "electron_affinity": 0.85}, "gap": 4.39}}, "the_crystal's_edges": {"r²SCAN+rVV10": {"top": {"ionisation_energy": 7.93, "electron_affinity": 2.92}, "bottom": {"ionisation_energy": 5.42, "electron_affinity": 0.42}, "gap": 5.01}, "one-shot HSE06": {"top": {"ionisation_energy": 8.69, "electron_affinity": 2.41}, "bottom": {"ionisation_energy": 6.18, "electron_affinity": -0.09}, "gap": 6.27}}, "change_in_the_crystal's_ionisation_energy_from_the_bare_film_as_the_faces'_mean": {"r²SCAN+rVV10": 0.33, "one-shot HSE06": 0.32, "methods_agree_on_the_sign": "yes"}}, "r²SCAN+rVV10_structure": {"about": "Coordinations are Hoppe's effective ones, with their weighted bond lengths. An anion's charge is Bader's, with its hydrogens'. A face's anions are those down to 1.2 Å under its outer layer of cations.", "space_group_within_0.05_A": "P1", "its_cut_leaves_two_like_faces": false, "the_crystal": {"coordination": 6.8, "bond_A": 2.131, "bader_charge_e": 2.66, "anions": ["4 O on 3 cations at 2.10 Å, -1.32 e", "4 O on 4 cations at 2.17 Å, -1.34 e"]}, "layers_of_cations_from_the_top": {"coordination": [6.4, 6.7, 6.6, 6.5, 6.5, 6.6, 6.8, 6.6], "bond_A": [2.113, 2.119, 2.123, 2.116, 2.118, 2.121, 2.127, 2.117], "bader_charge_e": [2.67, 2.66, 2.66, 2.66, 2.66, 2.66, 2.66, 2.66]}, "spacings_between_them_A": [1.811, 1.757, 1.791, 1.794, 1.789, 1.834, 1.637], "their_changes_from_the_crystal's_percent": [1.9, -1.1, 0.8, 0.9, 0.7, 3.2, -7.9], "each_face's_anions_and_any_foreign_ones_inside": {"top": ["2 O on 3 cations at 2.06 Å, -1.28 e", "2 OH on 1 cation at 2.05 Å, -0.66 e", "2 OH on 2 cations at 2.15 Å, -0.70 e", "1 OH2 on 1 cation at 2.31 Å, +0.02 e"], "bottom": ["2 O on 3 cations at 2.08 Å, -1.30 e", "2 OH on 1 cation at 2.10 Å, -0.70 e", "1 OH on 2 cations at 2.17 Å, -0.71 e", "1 OH on 3 cations at 2.25 Å, -0.68 e", "1 OH2 on 1 cation at 2.25 Å, +0.00 e"]}, "cell_A": [[5.225, 0.0, 0.0], [0.0, 7.108, 0.0], [0.0, 0.0, 31.3]], "fractional_positions": {"H": "0.7084 0.5652 0.7758; 0.6527 0.1085 0.7755; 0.2192 0.3990 0.7705; 0.0236 0.2373 0.7603; 0.8360 0.9999 0.7258; 0.1865 0.9332 0.7200; 0.6755 0.7123 0.2881; 0.6454 0.2516 0.2708; 0.4823 0.9247 0.2491; 0.2430 0.7904 0.2416; 0.8480 0.8047 0.2389; 0.0572 0.4665 0.2242", "O": "0.5945 0.6585 0.7645; 0.2122 0.2662 0.7638; 0.7309 0.1806 0.7529; 0.3709 0.9588 0.7177; 0.8798 0.8987 0.7048; 0.2776 0.5015 0.7010; 0.7535 0.4479 0.6938; 0.1429 0.2112 0.6610; 0.6319 0.1418 0.6472; 0.2254 0.7545 0.6456; 0.7330 0.7157 0.6399; 0.3548 0.4680 0.6025; 0.8629 0.3971 0.5912; 0.2644 0.0053 0.5885; 0.7677 0.9624 0.5812; 0.1427 0.7202 0.5457; 0.6374 0.6524 0.5337; 0.2284 0.2548 0.5311; 0.7267 0.2153 0.5256; 0.3619 0.9689 0.4900; 0.8664 0.9051 0.4748; 0.2799 0.5056 0.4738; 0.7752 0.4666 0.4691; 0.1360 0.2211 0.4342; 0.6242 0.1483 0.4177; 0.2307 0.7586 0.4173; 0.7306 0.7155 0.4103; 0.3285 0.4764 0.3679; 0.8618 0.3850 0.3663; 0.2581 0.0201 0.3621; 0.7605 0.9744 0.3497; 0.1672 0.7440 0.3178; 0.6679 0.6214 0.3116; 0.2655 0.2457 0.3008; 0.7676 0.2461 0.2939; 0.7790 0.9041 0.2567; 0.0575 0.5579 0.2467; 0.2887 0.9233 0.2464", "Hf": "0.4665 0.2481 0.7037; 0.5506 0.7040 0.7025; 0.0290 0.4912 0.6498; 0.9673 0.9768 0.6407; 0.4656 0.7447 0.5912; 0.5296 0.2281 0.5871; 0.0301 0.9966 0.5320; 0.9682 0.4781 0.5318; 0.4718 0.2441 0.4757; 0.5362 0.7308 0.4735; 0.0300 0.4988 0.4209; 0.9630 0.9877 0.4139; 0.4671 0.7614 0.3628; 0.5325 0.2359 0.3549; 0.0391 0.4810 0.3110; 0.0417 0.0082 0.3021"}}, "notes_on_the_results": {"doubts": ["By formal charges, the crystal's polarisation and any moved ions leave over 11 μC/cm² on each face. So its energy and stress include those of the field and the changed polarisation throughout it, and aren't its faces' own.", "The bare film that its change counts from is only metastable, 0.36 J/m² over one that has left the phase, in r²SCAN+rVV10."]}, "run_times": ["a crystal's r²SCAN+rVV10 relaxation in VASP, with steps from PET-MAD, 6 runs (12 atoms): 264 to 519 s each on 8 vCPUs (AMD EPYC).", "a search of the faces with the learned potential PET-MAD, 6 runs (48 to 66 atoms): 299 to 1,488 s each on 16 vCPUs (AMD EPYC, Intel Xeon).", "a film's r²SCAN+rVV10 relaxation in VASP, with steps from PET-MAD, 10 runs (48 to 66 atoms): 520 to 2,194 s each on 16 vCPUs (AMD EPYC, Intel Xeon).", "relaxations with the learned potential PET-MAD, 3 runs (48 to 66 atoms): 38 to 75 s each on 8 vCPUs (AMD EPYC, Intel Xeon).", "a film's single points in VASP, in r²SCAN+rVV10, r²SCAN, PBEsol and the LDA, with Bader's charges by critic2, 2 runs (48 to 66 atoms): 600 to 838 s each on 16 vCPUs (AMD EPYC, Intel Xeon).", "a film's one-shot HSE06 single point in VASP, after one in r²SCAN+rVV10, 2 runs (48 to 66 atoms): 608 to 1,193 s each on 16 vCPUs (AMD EPYC, Intel Xeon).", "a crystal's single points in VASP, in r²SCAN+rVV10, r²SCAN, PBEsol and the LDA, with Bader's charges by critic2, 2 runs (12 atoms): 138 to 257 s each on 8 vCPUs (AMD EPYC, Intel Xeon).", "a crystal's one-shot HSE06 single point in VASP, after one in r²SCAN+rVV10, 3 runs (12 atoms): 124 to 135 s each on 8 vCPUs (AMD EPYC, Intel Xeon).", "a crystal's r²SCAN+rVV10 relaxation in VASP, with steps from PET-MAD, 3 runs (12 to 24 atoms): 415 to 482 s each on 16 vCPUs (AMD EPYC).", "a crystal's single points in VASP, in r²SCAN+rVV10, r²SCAN, PBEsol and the LDA, with Bader's charges by critic2 (12 atoms): 176 s on 16 vCPUs (AMD EPYC).", "a film's HSE06 single point in VASP, after one in r²SCAN+rVV10 (48 atoms): 4,595 s on 32 vCPUs (AMD EPYC).", "a crystal's HSE06 single point in VASP, after one in r²SCAN+rVV10 (12 atoms): 711 s on 32 vCPUs (AMD EPYC).", "a molecule's r²SCAN+rVV10 relaxation in VASP, and its single points in the other functionals (3 atoms): 457 s on 16 vCPUs (AMD EPYC)."]}